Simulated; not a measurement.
{"formula": "Li4Tl3Pb", "space_group": "I4/mmm", "property": "Bader charges", "method": {"name": "r²SCAN, with Bader's analysis of the density", "program": "our DFT code", "known_error": "In our tests on over 100 crystals, our DFT code's and VASP's mean charges of an element differed by 0.01 e in the median, and by about 0.3 e at most, in perchlorates, where our DFT code's match a calculation with all the electrons."}, "notes": ["Sites are numbered by element in the order of the structure's list, and are given only where an element's atoms differ by 0.05 e or more.", "A Bader charge is not an oxidation state: in a salt it's usually smaller, and in an alloy it also counts how the atoms share the space.", "Our own script averages the atoms' charges, and gives any maximum of the density on a bond between two like atoms of a non-metal or metalloid to those atoms.", "Electrons between the atoms, as in an electride, count as an atom's unless the density has a maximum there.", "The values leave out spin–orbit coupling."], "structure": {"cell": {"a": 5.006, "c": 13.421}, "sites": [["Li", "8g", 0, 0.5, 0.126], ["Tl", "2a", 0, 0, 0], ["Tl", "4e", 0, 0, 0.2505], ["Pb", "2b", 0, 0, 0.5]], "relaxed_in": "r²SCAN", "starting_structure": "a calculated one from the Alexandria database"}, "values": {"mean_charges_e": {"Li": 0.87, "Tl": -0.81, "Pb": -1.03}, "charges_of_unlike_sites_e": {"Tl1": -0.72, "Tl2": -0.86}, "mean_basin_volumes_Å3": {"Li": 4.0, "Tl": 37.2, "Pb": 40.7}}, "ground_state": {"method": "r²SCAN", "program": "our DFT code", "energy_above_hull_meV_per_atom": 3, "magnetic_order": "none"}, "notes_on_the_results": {"notes": ["The remaining notes are on the crystal's structure and ground state.", "Spin–orbit coupling takes the ground state's density of states at the Fermi level from 0.30 to 0.22 per eV per atom."]}, "run_times": {"this_property": ["Our DFT code, r²SCAN single point with Bader charges (8 atoms, 512 k-points): 26 s on 4 vCPUs (Intel Xeon)."]}}